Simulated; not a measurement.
{"formula": "Sr3Si4", "space_group": "Immm", "property": "orbital make-up of the electronic states", "method": {"name": "r²SCAN, with Löwdin's projections of the states", "program": "our DFT code", "known_error": "In our tests on 61 crystals, our DFT code and VASP agreed within 0.05 eV on a centre and 1 point on a share nine times in ten, but another choice of orbitals often changes a share by 10 to 60% of itself, and typically moves a centre by 0.1 eV, or by 0.3 for an early metal's d and 0.7 for a metal's p."}, "notes": ["Our DFT code projects the states on free atoms' orbitals, made orthogonal by Löwdin's method, and our own script averages over energy, so counts and shares are approximate.", "A shell's centre is the mean energy of the middle 80% of its filled states, over all its element's atoms, and its marks are the means around their 10% and 90% points. Its count includes its share of the bonds, so a formally empty shell has one too.", "Energies are from the Fermi level, and states are counted down to −17 eV. A shell may have gaps between its marks, so its centre is a mean and needn't be a level. Weight in a distant band can pull a mark far out, and the centre too.", "Densities of states are of both spins, and are converged to about 5%, except beside narrow peaks and in dips. Those at the Fermi level are averaged over about 0.1 eV, so beside a steep edge they take in its tail.", "The rest of the states lies in shells that aren't named, such as most elements' outer s, or in no orbital, as between the atoms. Most metals' empty p shells aren't projected on, so their neighbours' counts and shares take in part of that weight.", "The empty d shell of Sr is projected on for the shares, and not for the counts.", "The d shell of Sr is wide enough to take in part of the neighbours' states, so its weight at the Fermi level can be too high."], "values": {"filled_shells": {"Si 3p": {"electrons_per_atom": 3.4, "centre_eV": -3.22, "lower_mark_eV": -7.3, "upper_mark_eV": -1.0}}, "states_at_the_fermi_level_per_eV_per_atom": 0.52, "mean_states_per_eV_per_atom_in_ranges_from_the_fermi_level": {"−1.5 to 0 eV": 0.31, "−0.3 to 0 eV": 0.47, "0 to 0.3 eV": 0.53, "0 to 1.5 eV": 0.49}, "shares_at_the_fermi_level_percent": {"Sr 4d": 52, "Si 3p": 32, "the rest": 15}, "states_at_the_fermi_level_per_eV_per_atom_of_its_element": {"Sr 4d": 0.63, "Si 3p": 0.29}}, "structure": {"cell": {"a": 4.015, "b": 4.796, "c": 18.517}, "sites": [["Sr", "2a", 0, 0, 0], ["Sr", "4j", 0.5, 0, 0.1831], ["Si", "4i", 0, 0, 0.4347], ["Si", "4j", 0.5, 0, 0.3625]], "relaxed_in": "r²SCAN", "starting_structure": "a calculated one from the Alexandria database"}, "ground_state": {"method": "r²SCAN", "program": "our DFT code", "energy_above_hull_meV_per_atom": 14, "magnetic_order": "none"}, "notes_on_the_results": {"notes": ["Within 1.5 eV of the Fermi level the density of states, per eV and atom and averaged over about 0.1 eV, is highest (0.68) at +0.55 eV. Within 1.5 eV of the Fermi level it is lowest (0.23) at −0.80 eV."]}, "run_times": {"this_property": ["Our DFT code, r²SCAN single point with density of states, 2 runs (7 atoms, 9×9×9 k-mesh, 17×17×17 k-mesh for the density of states): 25 to 28 s each on 16 vCPUs (AMD EPYC).", "Of these, the runs added for the analysis of the shells (methods run: r²SCAN) used 7.5 vCPU-minutes.", "Of these, the runs added for the analysis of the Fermi level (methods run: r²SCAN) used 6.7 vCPU-minutes.", "A calculation may also rest on runs that weren't added for it."]}}